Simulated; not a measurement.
{"reaction": "ZrCp(NMe2)3 + NH3 → Zr(NH2)(NMe2)3 + CpH", "what": "Exchange of Cp in (cyclopentadienyl)tris(dimethylamido)zirconium with NH3, in the gas", "ligands": {"Cp": "cyclopentadienyl", "NMe2": "dimethylamido", "NH2": "amido"}, "about": "Each species is calculated as one uncharged molecule in vacuum, in its lowest form found, whatever its form in a real solid, liquid or vapour. Molecules are chosen to fill series, and some have never been made.", "series": ["Exchange of Cp in MCp(NMe2)3 with NH3, in the gas", "Exchange of Cp in ZrCp(NMe2)3 with a co-reactant, in the gas"], "method": {"program": "The DFT code, in Gaussian basis sets, with all electrons and scalar relativity (X2C).", "structures": "Shapes, conformers and spins were searched with the learned potential OrbMol-v2. The lowest few of each spin were then relaxed in PBE0-D3(BJ), which also gave the harmonic vibrations. That used x2c-TZVPPall on C and H, and the energies' basis on other atoms.", "energies": "Single points on those structures, each with a search for lower electronic states, in x2c-TZVPPall (quadruple zeta from K on) with added diffuse functions, and with no counterpoise correction. Open shells are unrestricted, and so is a singlet where that lowers it. Each species has the spin that is lowest in ωB97M-V, which is the main method. ωB97M(2) is a double hybrid.", "CCSD(T)": "On restricted Hartree–Fock orbitals, in x2c-TZVPPall, plus MP2's change on going to x2c-QZVPPall with added diffuse functions. Hf to Hg instead have cc-pwCVTZ-PP and cc-pwCVQZ-PP, with core potentials. The valence is correlated, with any shells just under it, and the rest is frozen. It isn't extrapolated to a complete basis.", "thermal_terms": "An ideal gas at 1 bar, of rigid rotors with PBE0-D3(BJ)'s unscaled harmonic vibrations. The entropy of modes under about 100 cm⁻¹ is damped by Grimme's formula. Only one conformer counts, so entropies and free energies of floppy molecules are rough. All the methods share these terms, and the spin–orbit shift.", "charges_and_bond_orders": "Intrinsic charges and spin populations come from the DFT code's own form of intrinsic atomic orbitals, and bond orders are Wiberg–Mayer indices in similar orbitals.", "spin_orbit_coupling": "Its shift is that of self-consistent two-component PBE0, in a triple-zeta basis with spin–orbit core potentials on heavy atoms. A light degenerate radical has its first-order lowering instead, and a free F, Cl or Br atom has its hydride's shift plus that lowering (an atom's from the DFT code's built-in PBE atom)."}, "check_against_measurements": "This reaction counts as unchecked, as the check had too few cases like it. On 30 measured exchange enthalpies (nearly all the mean, per ligand, of replacing all of a centre's halides, methyls or hydrides with HF or water), ωB97M-V is off by a mean of 5 kJ/mol (11%), and passes the marks that were set beforehand.", "check_of_the_search": "Of 139 random reactions that were searched again, with 2.5 times the effort and other random starts, 0 of 263 species and 2 of 32 saddles came out over 4 kJ/mol lower. The largest fall in a barrier was 41 kJ/mol (13%). The reaction enthalpies moved by a mean of 0.1 kJ/mol (0.04%). That leaves out 1 whose repeat hadn't ended.", "products_less_reactants": {"enthalpy_at_298_K_kJ_per_mol": {"ωB97M-V": 96.3, "PBE0-D3(BJ)": 93.4, "r²SCAN-D4": 89.7, "ωB97M(2)": 103.0, "CCSD(T)": 98.1}, "agreement": "The 5 values agree on its sign. They span 13 kJ/mol, or 14% of ωB97M-V's.", "its_parts_kJ_per_mol": {"ωB97M-V electronic energy": 103.1, "spin–orbit shift": 0.0, "PBE0-D3(BJ) zero-point energy": -6.3, "heating to 298 K": -0.4}, "PBE0-D3(BJ)_entropy_at_298_K_J_per_mol_K": 56, "ωB97M-V_Gibbs_energy_at_1_bar_kJ_per_mol": {"298 K": 79, "500 K": 68, "700 K": 57}, "D3(BJ)_dispersion's_part_of_PBE0's_value_kJ_per_mol": 19.7}, "barrier": {"path": "One step, in the reactant's spin, in which one molecule of the co-reactant binds to the centre, and passes a hydrogen to the leaving ligand's donor atom. No other mechanism was searched, and one may be faster. Any complex of the two reactants isn't calculated here. Where a Lewis acid meets a base such as NH3 or H2O, the barrier from their complex can be higher by 100 kJ/mol or more.", "search": "It's the lowest found in 40 tries with the learned potential OrbMol-v2, refined in PBE0-D3(BJ). Only the potential's own saddle, which lies close by, was followed downhill to both sides.", "check_against_measurements": "This kind of step is unchecked, as the check had no such case. A check on 9 measured activation energies (of β-hydride elimination from alkyls of B, Al and Ga, and of the decay of SiH4, Si2H6 and GeH4) missed its marks, as only 5 gave a saddle in PBE0. With ωB97M-V added for such saddles, 9 of the same cases give one, and ωB97M-V is off by a mean of 10 kJ/mol (6.3%), and most on Si2H6, whose saddle lies under its products. Its changes between like molecules are 83% off, and too few are clear for a verdict.", "from_the_separate_reactants_to_the_saddle_without_tunnelling": {"enthalpy_at_298_K_kJ_per_mol": {"ωB97M-V": 131.6, "PBE0-D3(BJ)": 111.2, "r²SCAN-D4": 102.0, "ωB97M(2)": 137.7, "CCSD(T)": 134.3}, "agreement": "The 5 values agree on its sign. They span 36 kJ/mol, or 27% of ωB97M-V's.", "its_parts_kJ_per_mol": {"ωB97M-V electronic energy": 144.1, "spin–orbit shift": 0.0, "PBE0-D3(BJ) zero-point energy": -9.2, "heating to 298 K": -3.2}, "PBE0-D3(BJ)_entropy_at_298_K_J_per_mol_K": -146, "ωB97M-V_Gibbs_energy_at_1_bar_kJ_per_mol": {"298 K": 175, "500 K": 206, "700 K": 237}, "D3(BJ)_dispersion's_part_of_PBE0's_value_kJ_per_mol": -14.1}, "saddle_in_PBE0-D3(BJ)": {"imaginary_wavenumber_cm⁻¹": 791, "breaking": [{"bond": "N–H", "length_Å": 1.504, "order": 0.31}, {"bond": "Zr–C", "length_Å": 3.892, "order": 0.03}], "forming": [{"bond": "C–H", "length_Å": 1.277, "order": 0.51}, {"bond": "Zr–N", "length_Å": 2.178, "order": 0.7}], "moving_hydrogen's_intrinsic_charge_e": 0.26, "centre's_intrinsic_charge_e": 1.41, "atoms_Å": "Zr 0.000 0.000 0.000; C -2.703 2.321 1.569; C -2.728 0.969 2.085; C -2.882 0.107 1.029; C -3.100 0.885 -0.164; C -3.062 2.211 0.167; H -2.933 3.190 2.174; H -2.555 0.699 3.117; H -2.891 -0.973 1.081; H -3.277 0.476 -1.148; H -3.169 3.044 -0.513; C 2.676 0.018 -1.728; N 2.000 -0.013 -0.461; C 2.928 0.031 0.639; H 3.266 0.939 -1.861; H 3.378 -0.824 -1.832; H 1.958 -0.043 -2.546; H 3.503 0.970 0.665; H 3.654 -0.794 0.593; H 2.408 -0.060 1.599; C -0.936 -1.422 -2.657; N -0.649 -0.234 -1.905; C -0.816 0.974 -2.666; H -1.976 -1.433 -3.016; H -0.287 -1.516 -3.540; H -0.793 -2.313 -2.041; H -0.149 1.007 -3.540; H -1.847 1.099 -3.027; H -0.592 1.857 -2.054; C 0.598 -2.897 0.614; N -0.044 -1.712 1.126; C -0.493 -1.890 2.480; H -0.097 -3.747 0.560; H 1.446 -3.207 1.244; H 0.992 -2.724 -0.391; H -1.255 -2.680 2.559; H 0.334 -2.175 3.148; H -0.936 -0.972 2.870; N -0.033 1.946 0.977; H -1.442 2.306 1.361; H 0.459 1.989 1.864; H 0.328 2.724 0.436"}}, "rates": {"method": "Transition-state theory for this one path, with no tunnelling or recrossing, for a free precursor molecule in 100 Pa of the co-reactant. It's capped where the step or its reverse would outrun the collisions of hard spheres 5 Å across. Where the two bind by over about 90 kJ/mol, most of the precursor can be held as their complex, and reacts more slowly than this. It's the forward rate alone, in the high-pressure limit, so a small molecule at a reactor's pressure can be far slower, and a surface far faster. The rates aren't checked against measurements, and an error of 10 kJ/mol changes one 8-fold at 300 °C. The methods share their entropies, whose error can be tenfold too, and isn't in the spread.", "200 °C": {"log10_of_the_rate_per_s": {"ωB97M-V": -12.3, "PBE0-D3(BJ)": -10.1, "r²SCAN-D4": -9.1, "ωB97M(2)": -13.0, "CCSD(T)": -12.6}, "spread_across_methods_in_powers_of_ten": 3.9, "in_ωB97M-V": {"set_by": "the saddle", "ΔH_kJ_per_mol": 133, "log10_of_the_prefactor_of_exp(−ΔH/RT)_per_s": 2.3}}, "300 °C": {"log10_of_the_rate_per_s": {"ωB97M-V": -9.8, "PBE0-D3(BJ)": -7.9, "r²SCAN-D4": -7.1, "ωB97M(2)": -10.3, "CCSD(T)": -10.0}, "spread_across_methods_in_powers_of_ten": 3.2, "in_ωB97M-V": {"set_by": "the saddle", "ΔH_kJ_per_mol": 134, "log10_of_the_prefactor_of_exp(−ΔH/RT)_per_s": 2.4}}, "400 °C": {"log10_of_the_rate_per_s": {"ωB97M-V": -7.9, "PBE0-D3(BJ)": -6.4, "r²SCAN-D4": -5.7, "ωB97M(2)": -8.4, "CCSD(T)": -8.2}, "spread_across_methods_in_powers_of_ten": 2.8, "in_ωB97M-V": {"set_by": "the saddle", "ΔH_kJ_per_mol": 135, "log10_of_the_prefactor_of_exp(−ΔH/RT)_per_s": 2.5}}}, "species": [{"species": "ZrCp(NMe2)3", "name": "(cyclopentadienyl)tris(dimethylamido)zirconium", "formula": "C11H23N3Zr", "spin": "singlet", "starts_relaxed": {"by the learned potential": 32, "by DFT, until clearly higher": 1}, "in_PBE0-D3(BJ)": {"bonds_to_the_centre": [{"ligand": "Cp", "count": 1, "binds": "by 5 of its 5 possible donor atoms", "distances_Å": {"Zr–C": [2.529, 2.553, 2.557, 2.573, 2.578]}, "sum_of_those_bonds'_orders": 1.01, "ligand's_intrinsic_charge_e": -0.39}, {"ligand": "NMe2", "count": 2, "distances_Å": {"Zr–N": 2.054}, "bond_order": 0.97, "relaxed_force_constant_N_per_m": 270, "ligand's_intrinsic_charge_e": -0.31}, {"ligand": "NMe2", "count": 1, "distances_Å": {"Zr–N": 2.066}, "bond_order": 0.9, "relaxed_force_constant_N_per_m": 258, "ligand's_intrinsic_charge_e": -0.36}], "angles_degrees": {"Cp–Zr–N": [110, 116, 117], "N–Zr–N": [103, 105]}, "centre's_charge_e": {"intrinsic": 1.36, "Bader": 2.33}, "dipole_moment_D": 0.27, "highest_filled_level_eV": -5.5, "orbital_gap_eV": 5.17, "zero_point_energy_kJ_per_mol": 861.6, "entropy_at_298_K_J_per_mol_K": 606, "strongest_harmonic_infrared_bands_[cm⁻¹,km/mol]": [[806, 142], [984, 352], [2950, 320], [2960, 352], [2995, 200]], "atoms_Å": "Zr 0.000 0.000 0.000; C -0.798 2.393 0.529; C -0.728 1.720 1.770; C -1.702 0.704 1.772; C -2.362 0.735 0.526; C -1.808 1.787 -0.238; H -0.174 3.217 0.218; H -0.046 1.941 2.578; H -1.893 0.008 2.575; H -3.157 0.077 0.209; H -2.100 2.060 -1.240; C 2.848 -0.035 -0.615; N 1.905 0.752 0.153; C 2.561 1.873 0.765; H 3.324 0.559 -1.409; H 3.650 -0.437 0.022; H 2.356 -0.885 -1.098; H 3.030 2.528 0.015; H 3.363 1.548 1.445; H 1.862 2.474 1.344; C -0.575 -1.759 -2.555; N -0.228 -0.481 -1.996; C -0.159 0.541 -3.007; H -1.562 -1.747 -3.045; H 0.153 -2.077 -3.318; H -0.594 -2.528 -1.781; H 0.575 0.290 -3.788; H -1.126 0.699 -3.513; H 0.148 1.500 -2.578; C 1.182 -2.395 1.651; N 0.077 -1.836 0.917; C -1.110 -2.639 1.051; H 1.436 -3.403 1.291; H 0.957 -2.485 2.725; H 2.070 -1.769 1.550; H -0.957 -3.654 0.656; H -1.427 -2.743 2.101; H -1.947 -2.205 0.496"}}, {"species": "NH3", "name": "ammonia", "formula": "H3N", "smiles": "N", "spin": "singlet"}, {"species": "Zr(NH2)(NMe2)3", "name": "amidotris(dimethylamido)zirconium", "formula": "C6H20N4Zr", "spin": "singlet", "starts_relaxed": {"by the learned potential": 32, "by DFT, until clearly higher": 2}, "in_PBE0-D3(BJ)": {"bonds_to_the_centre": [{"ligand": "NH2", "count": 1, "distances_Å": {"Zr–N": 2.07}, "bond_order": 0.95, "relaxed_force_constant_N_per_m": 262, "ligand's_intrinsic_charge_e": -0.41}, {"ligand": "NMe2", "count": 3, "distances_Å": {"Zr–N": 2.043}, "bond_order": 0.95, "relaxed_force_constant_N_per_m": 265, "ligand's_intrinsic_charge_e": -0.33}], "angles_degrees": {"N–Zr–N": [107, 108, 110, 111, 112]}, "centre's_charge_e": {"intrinsic": 1.41, "Bader": 2.41}, "dipole_moment_D": 0.42, "highest_filled_level_eV": -5.82, "orbital_gap_eV": 5.48, "zero_point_energy_kJ_per_mol": 702.2, "entropy_at_298_K_J_per_mol_K": 582, "strongest_harmonic_infrared_bands_[cm⁻¹,km/mol]": [[410, 146], [982, 375], [1289, 159], [2962, 659], [2997, 293]], "atoms_Å": "Zr 0.000 0.000 0.000; N 1.607 -1.288 -0.212; H 2.558 -1.082 0.059; H 1.583 -2.242 -0.542; C -2.055 -2.051 -0.394; N -1.705 -0.996 0.524; C -2.602 -0.902 1.641; H -2.025 -3.044 0.078; H -1.359 -2.079 -1.244; H -3.060 -1.913 -0.818; H -3.633 -0.691 1.319; H -2.631 -1.834 2.225; H -2.294 -0.097 2.312; C 0.776 0.860 2.693; N 0.481 1.407 1.391; C 0.607 2.838 1.342; H 1.801 1.093 3.018; H 0.090 1.238 3.465; H 0.686 -0.234 2.689; H 0.377 3.204 0.340; H 1.624 3.168 1.599; H -0.078 3.331 2.047; C 0.710 1.404 -2.624; N -0.366 0.985 -1.761; C -1.658 1.259 -2.336; H 0.665 0.908 -3.606; H 0.687 2.488 -2.806; H 1.681 1.162 -2.184; H -1.806 2.335 -2.508; H -1.789 0.757 -3.307; H -2.456 0.917 -1.673"}}, {"species": "CpH", "name": "cyclopentadiene", "formula": "C5H6", "smiles": "C1=CCC=C1", "spin": "singlet"}], "run_times": ["search over shapes, conformers and spins, with the learned potential OrbMol-v2, 4 runs (4 to 38 atoms): 11 to 256 s each on 4 vCPUs (AMD EPYC, Intel Xeon).", "PBE0-D3(BJ) relaxations and vibrations, in the DFT code, 2 runs (31 to 38 atoms): 309 to 340 s each on 16 vCPUs (AMD EPYC).", "single points in four functionals, with PBE0's charges and bond orders, in the DFT code, 3 runs (31 to 42 atoms): 116 to 323 s each on 16 vCPUs (AMD EPYC).", "PBE0-D3(BJ) relaxations and vibrations, in the DFT code, 2 runs (4 to 11 atoms): 7 to 23 s each on 4 vCPUs (AMD EPYC).", "single points in four functionals, with PBE0's charges and bond orders, in the DFT code, 2 runs (4 to 11 atoms): 15 to 40 s each on 4 vCPUs (AMD EPYC).", "PBE0 single points without and with spin–orbit coupling, in the DFT code, 2 runs (38 to 42 atoms): 18 s each on 16 vCPUs (AMD EPYC).", "CCSD(T) in a triple-zeta basis, and MP2 in a quadruple-zeta one, in the DFT code, 2 runs (38 to 42 atoms): 106 to 178 s each on one H200.", "PBE0 single points without and with spin–orbit coupling, in the DFT code, 2 runs (4 to 11 atoms): 3 to 6 s each on 4 vCPUs (AMD EPYC).", "CCSD(T) in a triple-zeta basis, and MP2 in a quadruple-zeta one, in the DFT code (4 atoms): 3 s on 4 vCPUs (AMD EPYC).", "PBE0 single points without and with spin–orbit coupling, in the DFT code (31 atoms): 22 s on 8 vCPUs (AMD EPYC).", "CCSD(T) in a triple-zeta basis, and MP2 in a quadruple-zeta one, in the DFT code (31 atoms): 65 s on one H100.", "CCSD(T) in a triple-zeta basis, and MP2 in a quadruple-zeta one, in the DFT code (11 atoms): 24 s on 8 vCPUs (AMD EPYC).", "search for the saddle point, with the learned potential OrbMol-v2 (42 atoms): 2,261 s on 4 vCPUs (AMD EPYC).", "PBE0-D3(BJ) saddle search and vibrations, in the DFT code (42 atoms): 373 s on 16 vCPUs (AMD EPYC)."]}